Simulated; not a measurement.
{"formula": "Sn", "space_group": "I4_1/amd", "property": "band gap", "method": {"name": "HSE06, without phonons or spin–orbit coupling", "program": "dft", "known_error": "In our tests HSE06 closed several narrow gaps, of up to 0.3 eV, and an optical one of 0.75 eV. A zero can also be false where the real crystal has a lower symmetry."}, "notes": ["The remaining notes are on the crystal's structure and ground state.", "A crystal with this formula and space group has been made, but this one began from another, predicted structure, and needn't have the same arrangement of atoms.", "r²SCAN puts grey tin, the reference for Sn, about 0.1 eV per atom too far below white tin, the metal (against the real difference in Mehl et al., arXiv:2010.07168). So a metal's formation energy can be about 0.1 eV too high for each Sn atom, as our fit to measured intermetallics also finds, with a wide scatter. That changes its energy above the hull only where elemental Sn is a competing phase."], "caution": "The crystal's structure or ground state is in some doubt; see the notes after the results.", "structure": {"origin_choice": 2, "cell": {"a": 8.507, "c": 3.135}, "sites": [["Sn", "8c", 0, 0, 0]], "relaxed_in": "r²SCAN", "starting_structure": "a calculated one from the Open Quantum Materials Database"}, "values": {"band_gap_eV": 0.0, "band_gap_with_spin_orbit_eV": null}, "measured": ["Measured on Sn (α, Fd-3m): band gap 0.0 eV (0 K).", "Measured on Sn (Fd-3m): band gap 0 eV (at an unstated temperature).", "Measured on Sn (α): band gap 0.0 eV (0 K, direct)."], "ground_state": {"method": "r²SCAN", "program": "dft", "energy_above_hull_meV_per_atom": 227, "band_gap_eV": 0.0, "band_gap_with_spin_orbit_eV": 0.0, "magnetic_order": "none"}, "notes_on_the_results": {"notes": ["HSE06 with spin–orbit coupling wasn't run, since so plain a metal would have no gap with it either.", "The remaining notes are on the crystal's structure and ground state.", "Another structure of this formula, a measured one (COD 9008568) in space group Fd-3m, lies 227 meV per atom below the crystal."]}, "run_times": {"this_property": ["HSE06 single point with band energies (4 atoms, 192 k-points, bands at 8 k-points): 20 s on 16 vCPUs (Intel Xeon)."]}}